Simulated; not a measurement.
{"formula": "B2O3", "space_group": "Cmc2_1", "property": "point defect", "of": {"defect": "Be on B's site"}, "method": {"name": "HSE06 supercell at one k-point, with the atoms held where r²SCAN left them after a search in PBEsol, and corrected for its size", "program": "VASP 6.6.1, with our DFT code for the band gap and the permittivities, and pydefect 0.10.1 for the correction"}, "notes": ["Charges from +1 to −1 were calculated, in a supercell of 120 atoms whose images lie 10.0 Å apart. There, at one mean-value k-point, away from Γ, VASP relaxed eleven defect structures with PBEsol, and then, with r²SCAN, the best at each charge that the defect held. A relaxation stops, often at its first step in the second functional, once it is predicted to gain under 4 meV more in the first or 8 meV in the second, and that gain is counted. One that runs out of steps may have up to 50 meV left. The size correction (after Kumagai and Oba) uses a static permittivity of 6.1 to 6.3 by axis.", "Only the nearest neighbours are listed, so longer bonds may be left out.", "The remaining notes are on the crystal's structure and ground state.", "The measured crystal that matches it was made under high pressure, and may be only metastable at normal pressure.", "A real form can lie above another if it is made at high pressure or temperature. DFT can also misrank two forms, as r²SCAN puts rutile above anatase, and hcp Co above bcc.", "The gap in r²SCAN is typically 20 to 30% too narrow, by our tests."], "caution": "Some of these results are doubtful; see the notes after them.", "values": {"host_band_gap_eV": 10.64, "stable_charges": [0, -1], "transition_levels": [{"charges": "0/-1", "above_valence_band_eV": 1.56, "below_conduction_band_eV": 9.07}]}, "structure": {"cell": {"a": 7.809, "b": 4.617, "c": 4.132}, "sites": [["B", "8b", 0.1651, 0.1591, 0], ["O", "4a", 0, 0.2453, 0.9325], ["O", "8b", 0.2091, 0.1304, 0.3505]], "relaxed_in": "r²SCAN", "starting_structure": "a measured one from the Crystallography Open Database"}, "ground_state": {"method": "r²SCAN", "program": "our DFT code", "energy_above_hull_meV_per_atom": 11, "magnetic_order": "none"}, "notes_on_the_results": {"notes": ["VASP then ran HSE06 on two of the defect's structures and on the perfect cell, with the atoms held. Those are the states that were stable in r²SCAN or might become so, and the hybrid hasn't tested any other charge. The valence-band top is the perfect cell's highest level, moved by r²SCAN's step from its k-point to the true top, and the gap of 10.6 eV is HSE06's by our DFT code.", "As the Fermi level rises through the gap, the defect's charge goes from 0 to −1. (0/−1) lies 1.56 eV above the valence-band top and 9.07 eV below the conduction-band bottom. No positive state was found to be stable in the gap.", "Counting from the valence-band top, the study from r²SCAN's energies, in the same gap, has (0/−1) at 1.70 eV.", "At a charge of −1, it has 4 O at 1.49 to 1.63 Å, where B had 4 O at 1.38 to 1.51 Å. At a charge of 0, with one unpaired electron and 75% of the atoms' spin on one O, it has 4 O at 1.57 to 1.59 Å, where B had 4 O at 1.38 to 1.51 Å.", "At a charge of 0, HSE06 leaves a force of 0.8 eV/Å, net of any in the perfect cell, on an atom, so that state might gain up to some tenths of an eV by relaxing.", "HSE06 often makes so wide a gap too narrow, by a few tenths of an eV or, in the widest, by over 2 eV, so levels may lie further from one edge or both than is given, and one just inside the true gap may be missed.", "The remaining notes are on the crystal's structure and ground state.", "The crystal lies 11 meV per atom above another structure of this formula, a measured one (COD 1510796) in space group P3_121."], "on_the_method": {"known_error": "Only two deep acceptors' levels were checked, which were 0.06 and 0.13 eV deeper than measured."}}, "run_times": {"this_property": ["Our DFT code, r²SCAN single point (10 atoms, 120 k-points): 6 s on 4 vCPUs (AMD EPYC).", "Our DFT code, HSE06 single point with band energies (10 atoms, 64 k-points, bands at 4 k-points): 16 s on 16 vCPUs (AMD EPYC).", "Our DFT code, r²SCAN single point with band energies (10 atoms, 7×7×7 k-mesh, bands at 4 k-points): 8 s on 4 vCPUs (AMD EPYC).", "Our DFT code, r²SCAN DFPT Γ-point phonons, permittivity and Born charges with their ground state (10 atoms, 120 k-points, further k-points of its own for the field's response): 11 s on 16 vCPUs (AMD EPYC).", "pydefect, finite-size charge corrections, 11 runs: 2 to 4 s each on 4 vCPUs, summing to 29 s.", "Its runs, timed or not, include those on the perfect crystal, and the semilocal search for the defect's structures."]}}